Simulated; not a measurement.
{"formula": "Li2MnV2S6", "space_group": "C2/m", "property": "magnetic ground state among collinear orders", "method": {"name": "r²SCAN", "program": "dft", "known_error": "On metals of V to Ni other than oxides and halides in our tests, it told rightly whether a magnet has a net moment or is an antiferromagnet in 82 of 96, made strong magnets' net moments 14% too large on average, and gave moments to 13 of 22 that have no magnetic order. Its competing phases and elements may have used any of our builds. Put on one zero, their energies agreed within 0.13 meV per atom in nine of ten, but about one magnetic run in fifty ended in another state."}, "notes": ["The moments are spins alone, and a site's is that within a sphere whose radius is about 0.4 of its atom's shortest bond.", "A label such as S1 counts that element's sites, in the structure's order.", "The polarisation is averaged over about 0.1 eV.", "Without a U, r²SCAN can turn an insulating sulfide or selenide with moments into a metal, as r²SCAN did GaV₄S₈ in our tests, though most such metals had no gap in HSE06 either.", "r²SCAN can give a metal moments that are too large, or that the real one lacks, and can choose the wrong order."], "caution": "Some of these results are doubtful; see the notes after them.", "values": {"magnetic_order": "ferromagnetic", "kind_of_order_is_decided_in_this_method": false, "net_moment_μB_per_formula_unit": 7.0, "magnetisation_T": 0.43, "site_moments_μB": {"Mn": 3.38, "V": 1.67, "S1": -0.13, "S2": -0.07}, "spin_polarisation_at_fermi_level_percent": 100, "whole_band_gap_of_the_insulating_spin_eV": 1.33, "list_of_orders": [{"order": "parallel spins", "energy_meV_per_magnetic_atom": 0}, {"order": "spins opposed in none of the V–V pairs at 3.15 Å, none of the Mn–V pairs at 3.42 Å, none at 3.58 Å and all of the Mn–Mn pairs at 6.30 Å", "energy_meV_per_magnetic_atom": 1.6}, {"order": "spins opposed in none of the V–V pairs at 3.15 Å, none of the Mn–V pairs at 3.42 Å, all at 3.58 Å and none of the Mn–Mn pairs at 6.30 Å", "energy_meV_per_magnetic_atom": 23}, {"order": "Mn opposed to V (spins opposed in none of the V–V pairs at 3.15 Å, all of the Mn–V pairs at 3.42 Å, all at 3.58 Å and none of the Mn–Mn pairs at 6.30 Å)", "energy_meV_per_magnetic_atom": 76}, {"order": "spins opposed in all of the V–V pairs at 3.15 Å, half of the Mn–V pairs at 3.42 Å, half at 3.58 Å and none of the Mn–Mn pairs at 6.30 Å", "energy_meV_per_magnetic_atom": 116}]}, "structure": {"cell": {"a": 6.066, "b": 10.309, "c": 6.304, "beta": 106.89}, "sites": [["Li", "4g", 0, 0.176, 0], ["Mn", "2c", 0, 0, 0.5], ["V", "4h", 0, 0.3474, 0.5], ["S", "4i", 0.2564, 0, 0.2681], ["S", "8j", 0.2251, 0.1669, 0.7168]], "relaxed_in": "r²SCAN", "starting_structure": "a calculated one from the Alexandria database"}, "ground_state": {"method": "r²SCAN", "program": "dft", "energy_above_hull_meV_per_atom": 14}, "notes_on_the_results": {"notes": ["By their coarse meshes of k-points, the list's energies can be several meV off.", "The magnetic order is undecided, since the lowest states are too close to rank with confidence. One of them has opposed spins and no net moment, and the values are for another.", "This is the lowest state found from 14 collinear starts. The list's distances and energies, per Mn or V atom, are from rougher runs with fewer k-points, on the structure relaxed from parallel spins. With the full k-points, and relaxed only where that promised a gain, the best other state lies 1.6 meV per Mn or V atom higher. The list leaves out further states, from +24 up.", "It is a half-metal, with its gap in the minority spin."]}}